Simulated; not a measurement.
{"formula": "ScMg2Sn3", "space_group": "Cmmm", "property": "orbital make-up of the electronic states", "method": {"name": "r²SCAN, with Löwdin's projections of the states", "program": "our DFT code", "known_error": "In our tests on 61 crystals, our DFT code and VASP agreed within 0.05 eV on a centre and 1 point on a share nine times in ten, but another choice of orbitals often changes a share by 10 to 60% of itself, and typically moves a centre by 0.1 eV, or by 0.3 for an early metal's d and 0.7 for a metal's p."}, "notes": ["Our DFT code projects the states on free atoms' orbitals, made orthogonal by Löwdin's method, and our own script averages over energy, so counts and shares are approximate.", "A shell's centre is the mean energy of the middle 80% of its filled states, over all its element's atoms, and its marks are the means around their 10% and 90% points. Its count includes its share of the bonds, so a formally empty shell has one too.", "Energies are from the Fermi level, and states are counted down to −17 eV. A shell may have gaps between its marks, so its centre is a mean and needn't be a level. Weight in a distant band can pull a mark far out, and the centre too.", "Densities of states are of both spins, and are converged to about 5%, except beside narrow peaks and in dips. Those at the Fermi level are averaged over about 0.1 eV, so beside a steep edge they take in its tail.", "The rest of the states lies in shells that aren't named, such as most elements' outer s, or in no orbital, as between the atoms. Most metals' empty p shells aren't projected on, so their neighbours' counts and shares take in part of that weight.", "The d shell of Sc is wide enough to take in part of the neighbours' states, so its weight in the filled states and at the Fermi level can be too high.", "These states are calculated without spin–orbit coupling, which would split Sn 5p."], "structure": {"cell": {"a": 4.579, "b": 14.254, "c": 4.209}, "sites": [["Sc", "2a", 0, 0, 0], ["Mg", "4i", 0, 0.3323, 0], ["Sn", "2c", 0.5, 0, 0.5], ["Sn", "4j", 0, 0.1659, 0.5]], "relaxed_in": "r²SCAN", "starting_structure": "a calculated one from the Alexandria database"}, "values": {"filled_shells": {"Sc 3d": {"electrons_per_atom": 2.1, "centre_eV": -1.88, "lower_mark_eV": -5.7, "upper_mark_eV": -0.3}, "Sn 5s": {"electrons_per_atom": 1.6, "centre_eV": -7.45, "lower_mark_eV": -9.9, "upper_mark_eV": -2.5}, "Sn 5p": {"electrons_per_atom": 3.2, "centre_eV": -3.12, "lower_mark_eV": -6.8, "upper_mark_eV": -0.8}}, "states_at_the_fermi_level_per_eV_per_atom": 0.43, "mean_states_per_eV_per_atom_in_ranges_from_the_fermi_level": {"−1.5 to 0 eV": 0.41, "−0.3 to 0 eV": 0.38, "0 to 0.3 eV": 0.55, "0 to 1.5 eV": 0.62}, "shares_at_the_fermi_level_percent": {"Sn 5p": 42, "Sc 3d": 30, "Sn 5s": 9, "the rest": 19}, "states_at_the_fermi_level_per_eV_per_atom_of_its_element": {"Sc 3d": 0.76, "Sn 5s": 0.08, "Sn 5p": 0.36}}, "ground_state": {"method": "r²SCAN", "program": "our DFT code", "energy_above_hull_meV_per_atom": 81, "magnetic_order": "none"}, "notes_on_the_results": {"notes": ["Within 1.5 eV of the Fermi level the density of states, per eV and atom and averaged over about 0.1 eV, is highest (1.09) at the upper end of that range. Within 1.5 eV of the Fermi level it is lowest (0.37) at −0.15 eV."]}, "run_times": {"this_property": ["Our DFT code, r²SCAN single point with density of states (6 atoms, 576 k-points, 3,600-point k-mesh for the density of states): 19 s on 16 vCPUs (AMD EPYC)."]}}